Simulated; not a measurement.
{"formula": "YRh4In3", "space_group": "P4/mmm", "property": "electric field gradients and quadrupole couplings", "method": {"name": "r²SCAN", "program": "dft", "known_error": "In our tests on 74 crystals, 83 quadrupole couplings of various elements lay typically 10% from the measured ones, and within 25% four times in five, though small ones can be far off."}, "notes": ["The gradients are for atoms at rest. Vzz is the tensor's principal value of largest size. A coupling is the size of eQVzz/h, for the isotope's tabulated quadrupole moment Q (Stone, IAEA, INDC(NDS)-0833, 2021). A site's number counts its element's sites in the structure's order.", "Spin–orbit coupling is left out, which can move the gradients at and beside In. In our tests it moved some heavy elements' by next to nothing, and Bi's in Bi₂Se₃ by over half."], "caution": "Some of these results are doubtful; see the notes after them.", "structure": {"cell": {"a": 4.516, "c": 6.74}, "sites": [["Y", "1a", 0, 0, 0], ["Rh", "4i", 0, 0.5, 0.2624], ["In", "1b", 0, 0, 0.5], ["In", "1c", 0.5, 0.5, 0], ["In", "1d", 0.5, 0.5, 0.5]], "relaxed_in": "r²SCAN", "starting_structure": "a guess, made by putting other elements into another crystal's structure, and relaxing or resizing it with learned potentials"}, "values": {"sites": {"Y": {"Vzz_1e21_V_per_m2": 0.9, "asymmetry": 0.0}, "Rh": {"Vzz_1e21_V_per_m2": -2.95, "asymmetry": 0.47}, "In1": {"Vzz_1e21_V_per_m2": -4.37, "asymmetry": 0.0, "Vzz_axis": "along c", "isotope": "115In", "quadrupole_coupling_size_MHz": 81.5, "highest_NQR_line_MHz": 13.6}, "In2": {"Vzz_1e21_V_per_m2": 3.56, "asymmetry": 0.0, "Vzz_axis": "along c", "isotope": "115In", "quadrupole_coupling_size_MHz": 66.4, "highest_NQR_line_MHz": 11.1}, "In3": {"Vzz_1e21_V_per_m2": -0.76, "asymmetry": 0.0, "Vzz_axis": "along c", "isotope": "115In", "quadrupole_coupling_size_MHz": 14.2, "highest_NQR_line_MHz": 2.36}}}, "ground_state": {"method": "r²SCAN", "program": "dft", "energy_above_hull_meV_per_atom": 0, "magnetic_order": "none"}, "notes_on_the_results": {"notes": ["By Löwdin's projections, In1's p orbital along the axis of Vzz holds 0.76 electrons, and the two across it 0.67 each on average; In2's p orbital along the axis of Vzz holds 0.69 electrons, and the two across it 0.77 each on average; In3's p orbital along the axis of Vzz holds 0.73 electrons, and the two across it 0.71 each on average. These counts move charge from anions to cations, so they compare only between sites with like neighbours, and to about 0.03 electron. In our tests an imbalance of under 0.2 electron followed the gradient poorly.", "At Y and Rh, a coarser mesh of k-points may change the gradient by up to a quarter, or by 0.04 × 10²¹ V/m² where it is small.", "The remaining notes are on the crystal's structure and ground state.", "Learned potentials relaxed some other structures of this formula and put them higher, and DFT didn't calculate them, so one may still be lower."]}, "run_times": {"this_property": ["r²SCAN single point with electric field gradients (8 atoms, 2,916 k-points): 14 s on 16 vCPUs (AMD EPYC).", "r²SCAN single point with electric field gradients (8 atoms, 1,372 k-points): 16 s on 4 vCPUs (AMD EPYC).", "r²SCAN single point (8 atoms, 640 k-points): 12 s on 4 vCPUs (AMD EPYC).", "Together these used 5.6 vCPU-minutes."]}}